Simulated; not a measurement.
{"formula": "RbLa2C6O6N6Cl", "space_group": "P6_3/m", "property": "refractive index and optical absorption", "method": {"name": "r²SCAN by independent particles, moved to HSE06's gap, without excitons, local fields, phonons or spin–orbit coupling", "program": "dft", "known_error": "In our tests on 54 crystals with direct gaps over 1.2 eV, it missed the refractive index measured below the gap by 3% on average, while Abbe numbers were about a quarter too high, and absorption near the edge was often only half the measured."}, "notes": ["Local fields, which are strong in a molecule or a molecular ion, would lower the index most along its bonds, and can halve the birefringence, though they hardly changed a carbonate's. r²SCAN misplaces the f levels of La, so the transitions from or to them are unreliable.", "The remaining notes are on the crystal's structure and ground state.", "The gap in r²SCAN is typically 20 to 30% too narrow, by our tests."], "structure": {"cell": {"a": 6.788, "c": 14.672}, "sites": [["Rb", "2c", "1/3", "2/3", 0.25], ["La", "4f", "1/3", "2/3", 0.5517], ["C", "12i", 0.0456, 0.2131, 0.0958], ["O", "12i", 0.0807, 0.4158, 0.0834], ["N", "12i", 0.0465, 0.2214, 0.5991], ["Cl", "2d", "2/3", "1/3", 0.25]], "relaxed_in": "r²SCAN", "starting_structure": "a calculated one from the Materials Project"}, "values": {"refractive_index_at_long_wavelengths": 1.83, "electronic_permittivity": 3.35, "refractive_index_at_589_nm": 1.86, "refractive_index_at_589_nm_by_polarisation": {"across c": 1.95, "along c": 1.68}, "birefringence_at_long_wavelengths": 0.249, "birefringence_at_589_nm": 0.269, "abbe_number": 37, "onset_of_direct_absorption_at_1_per_μm_eV": 6.05, "onset_above_band_gap_eV": 0.11, "onset_of_direct_absorption_at_10_per_μm_eV": 6.07, "direct_absorption_at_589_nm_per_μm": 0, "efficiency_of_an_ideal_solar_cell_0.5_μm_thick_by_direct_absorption_percent": 0.0}, "ground_state": {"method": "r²SCAN", "program": "dft", "energy_above_hull_meV_per_atom": 11, "magnetic_order": "none"}, "notes_on_the_results": {"notes": ["Every transition is moved up by 1.19 eV, which makes the least direct gap 6.05 eV, as in HSE06. The band gap in HSE06 is 5.95 eV, and without phonons nothing is absorbed between the two.", "The transition across r²SCAN's least direct gap, at Γ, is weak: its Kane energy 2|p|²/m is 0.95 eV, as a mean over polarisations (1.4 across c and 0.06 along c). Several states lie at each end, and the Kane energy is summed over those at one end. The first transition at that point whose mean Kane energy is 1 eV or more lies 0.14 eV higher. But absorption is strong just above that gap, so the transition across the least direct gap doesn't describe the edge.", "The polarisations' onsets lie close together: their spread, from where one reaches 1 per μm to where all do, is 0.02 eV.", "Up to 13 eV, the mean ε₂, smoothed by 0.1 eV, has peaks of 4.7 at 6.3 eV, 5.4 at 6.9 eV and 3.8 at 10.0 eV.", "The onsets share the error of HSE06's gap. In our tests on crystals other than halides to which it gave 4 to 6 eV, HSE06 missed 14 measured band gaps by 0.4 eV on average, nearly always too narrow, and 28 edges of absorption by as much, either way."]}, "run_times": {"this_property": ["HSE06 single point with band energies (44 atoms, 18 k-points, bands at 3 k-points): 57 s on 16 vCPUs (AMD EPYC).", "r²SCAN single point with independent-particle optics, 2 runs (44 atoms, 32 k-points): 44 s (1 k-point for the optics, 129 empty bands) and 31 min (175 empty bands, k·p interpolation between the k-points) on 4 vCPUs (AMD EPYC).", "Together these used 2.3 vCPU-hours."]}}